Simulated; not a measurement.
{"step": "RhCl(CO)2* + H* → Rh(CO)2* + HCl*", "face": "Rh(211)", "about": "Part of a network of reactions for the thermal atomic layer deposition of Rh on itself. The slab was cut from the crystal at rev-vdW-DF2's lattice (a = 3.811 Å), and is 8.4 Å thick, with its lowest 50% of atoms held. It has (111) terraces three atoms wide, between (100) steps. In rev-vdW-DF2's tests of this slab with Cl, CO and an adatom, a finer k-mesh than the energies' moved an energy of adsorption by up to 0.02 eV (1.3%), a wider cell (where the site was the same) by 0.006 eV (0.4%), and more held layers by 0.03 eV (1.7%), where the percentages are of those energies' mean size. The clean slab has no moment in rev-vdW-DF2, but r²SCAN+rVV10 has a magnetic state that is 2 meV an atom lower, which isn't used.", "method": "Plane-wave PAW DFT in our DFT code. rev-vdW-DF2 made the structures and vibrations, from starts that learned potentials proposed, and r²SCAN+rVV10, optB88-vdW and RPBE are single points on those structures. optB88-vdW is close kin to rev-vdW-DF2, so their agreement shows little, and RPBE has no dispersion, so it binds large fragments too weakly. A star marks what is adsorbed. Each fragment is alone in its cell on a clean face, where a film that grows is crowded and rough. Energies are electronic, with no zero-point energy unless they say so. The slab is Rh72, with its lowest 36 atoms held, in a cell of 1.07 nm² by 25 Å, with a dipole correction. Its k-mesh is 2×2 shifted for structures and 3×3 for energies, which are extrapolated from a Gaussian smearing of 0.2 eV. Each energy had a search for lower electronic states. rev-vdW-DF2's also tested for a magnet, and the other methods have spin only where it found one. Wavenumbers are with the slab held still, so by the reduced mass the stretch of a bond to one of its atoms is too low, by up to about half where that atom is much the lighter. Reactants and products are each at their lowest found, and apart, from runs that aren't among those timed here. For a metal complex that any cycle doses, a whole silane, H2, O2, O3 and N2O, that is only among the forms in which it lands from the gas. Atoms count as bonded within 1.22 times the sum of their covalent radii plus 0.1 Å, and hollows of different stacking aren't told apart.", "search": "The learned potential PET-MAD began 36 scans and 80 guesses with the bonds half made, and refined the lowest. DFT tried 1 of the lowest paths, and a lower one may exist. Moves between sites and conformers are taken to be faster than the step. One calculator jumped between all these structures, which is the likely cause of any warning on its trajectory's energy.", "known_errors": ["Against 15 barriers of small molecules on Ru, Rh, Ir and NiAl, derived from measurements (three are those of functionals that match molecular beams, one of them RPBE), the mean absolute error was 0.41 eV (46% of the mean size) in rev-vdW-DF2, 0.50 (55%) in r²SCAN+rVV10, 0.35 (39%) in optB88-vdW and 0.16 (18%) in RPBE. On average rev-vdW-DF2 put the 7 from the gas 0.56 eV (77%) too low, the 5 splittings on the surface 0.29 eV (31%) too low and the 3 recombinations 0.28 eV (22%) too high. In rev-vdW-DF2, 29 differences between them of over 0.2 eV (0.87 on average) were 58% off, and 86% had the right sign. So rev-vdW-DF2 missed our pass mark (0.2 eV and 25%, with differences under 50% off and 85% right in sign). RPBE met it. Trends between faces are barely tested. No measured case had a halogen, a precursor or a large ligand, or was on Mo or a silicide.", "In all 26 whole reactions that were checked against tabulated enthalpies (of metal halides, carbonyls and RuO₄), all four methods put the way from the gaseous precursor to the film too far uphill, by a mean 1.6 to 1.9 eV a molecule (47% to 57% of the mean size). Their spread doesn't show this error, and how it's shared among the steps is unknown.", "A random 162 steps were searched again on PET-MAD alone, about three times as hard and from another seed. In rev-vdW-DF2 its top was over 0.1 eV lower (about 14% of a typical barrier) in 24, and that much higher in 11. Only 10 of the lower ones were converged saddles that lead to the products, and those were at most 0.5 eV lower.", "As a test of the program alone, VASP made r²SCAN+rVV10 single points on the same structures for 1099 steps of smaller fragments without spin. Its barriers differed from our DFT code's by a mean 0.004 eV (0.6% of their mean size), and by at most 0.03."], "outcome": "On the lowest proposed path DFT found no saddle, and its products relaxed straight back to the reactants. The path may rise further, so the barrier is a lower bound for it. The top is no stationary point: DFT relaxed it with its reacting coordinates held where PET-MAD's path was highest, and with springs on any other bond within the adsorbate that was about to part.", "in_rev-vdW-DF2": {"apart": {"RhCl(CO)2*": "Rh to 5 Rh; C to 1 Rh (×2); Cl to 3 Rh", "H*": "H to 2 Rh", "Rh(CO)2*": "Rh to 5 Rh; C to 2 Rh; C to 1 Rh"}, "along_the_path": {"before": {"eV_against_the_top_on_the_structures_mesh": -1.54, "parting_Rh1–Cl6_Å": 2.48, "forming_Cl6–H7_Å": 3.77, "bonded": "Rh to 4 Rh; C to 1 Rh (×2); Cl to 2 Rh; H to 1 Rh"}, "top": {"eV_against_the_top_on_the_structures_mesh": 0.0, "parting_Rh1–Cl6_Å": 4.22, "forming_Cl6–H7_Å": 1.29, "bonded": "Rh to 4 Rh; C to 1 Rh (×2); Cl to 1 Rh"}}, "at_the_top": {"bonds_to_the_slab_Å": {"Rh1–Rh(s)": [2.48, 2.71, 2.73, 2.74], "C2–Rh(s)": [1.97], "C4–Rh(s)": [1.97], "Cl6–Rh(s)": [2.74]}, "own_bonds_Å": {"Rh1–C2": 2.01, "C2–O3": 1.18, "Rh1–C4": 2.01, "C4–O5": 1.18, "Cl6–H7": 1.29}, "bader_charge_e": -0.27, "bader_charges_e": {"Rh1": 0.22, "C2": 0.83, "O3": -1.08, "C4": 0.83, "O5": -1.08, "Cl6": -0.26, "H7": 0.28}, "work_function_eV": {"clean": 5.15, "with_it": 5.4}, "d_band_centre_of_the_bonded_atoms_when_clean_eV": -1.8, "largest_move_of_a_slab_atom_Å": 0.21, "wavenumbers_cm-1": "393i 327i 34 46 55 58 61 73 117 170 202 207 374 375 382 401 406 460 1789 1806 2620", "structure_Å": "Rh1 0.00 0.00 0.94; C2 1.97 -0.03 1.34; O3 2.51 -0.32 2.34; C4 -0.43 1.92 1.34; O5 -0.82 2.39 2.35; Cl6 -2.61 -2.95 2.45; H7 -3.60 -3.20 1.66; Rh(s) -0.25 -0.28 -1.51; Rh(s) 0.09 2.32 -0.51; Rh(s) 2.24 0.57 -0.52; Rh(s) -1.64 -1.99 0.08"}}, "notes": ["HCl* has no energy, as it relaxed to Cl* + H*."], "run_times": ["a search for a fragment's poses with the learned potential PET-MAD (78 atoms): 1,270 s on 16 vCPUs (AMD EPYC).", "a search for a step's saddles with the learned potential PET-MAD (79 atoms): 1,589 s on 16 vCPUs (AMD EPYC).", "rev-vdW-DF2 search for a saddle and its ends in our DFT code, with the learned potential PET-MAD choosing the steps (79 atoms): 1,012 s on 16 vCPUs (AMD EPYC).", "rev-vdW-DF2 relaxation of a slab in our DFT code (72 atoms): 34 s on 16 vCPUs (AMD EPYC).", "rev-vdW-DF2 single point on a slab in our DFT code, with a search for lower electronic states, 3 runs (72 to 79 atoms): 25 to 751 s each on 16 vCPUs (AMD EPYC, Intel Xeon).", "r²SCAN+rVV10 single point on a slab in our DFT code, with a search for lower electronic states, 2 runs (72 to 79 atoms): 122 to 234 s each on 16 vCPUs (AMD EPYC).", "optB88-vdW single point on a slab in our DFT code, with a search for lower electronic states, 2 runs (72 to 79 atoms): 38 to 232 s each on 16 vCPUs (AMD EPYC, Intel Xeon).", "RPBE single point on a slab in our DFT code, with a search for lower electronic states, 2 runs (72 to 79 atoms): 29 to 89 s each on 16 vCPUs (AMD EPYC).", "rev-vdW-DF2 force constants of an adsorbate by finite differences in our DFT code, 2 runs (79 atoms): 296 to 678 s each on 16 vCPUs (AMD EPYC)."]}